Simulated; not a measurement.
{"formula": "FrCoO2", "space_group": "Cmcm", "property": "band gap", "method": {"name": "HSE06, without phonons or spin–orbit coupling, but for the values that name the coupling", "program": "dft", "known_error": "In our tests on 44 magnetic insulators of 3d metals, HSE06 missed the measured gap, mostly an edge of absorption, by 0.7 eV on average, and was usually too wide."}, "notes": ["Excitations within a partly filled d shell can absorb light far below this gap.", "That is with the moments along c, and is only an estimate, since a magnet's band edges may be other states in the two methods.", "Coordinates of k are in the reciprocal axes of the conventional cell.", "The remaining notes are on the crystal's structure and ground state.", "Nearly all the compounds of Fr from which the hull is built are copies of like elements' compounds, so a missing competing phase is likelier than usual.", "r²SCAN+U can choose the wrong magnetic order, or give one to a crystal that really has none."], "caution": "The crystal's structure or ground state is in some doubt; see the notes after the results.", "structure": {"cell": {"a": 5.51, "b": 12.431, "c": 5.454}, "sites": [["Fr", "4c", 0, 0.1851, 0.25], ["Co", "4c", 0, 0.4985, 0.25], ["O", "8f", 0, 0.4019, 0.5028]], "relaxed_in": "r²SCAN+U (U = 2.3 eV on Co)", "starting_structure": "a guess, made by putting other elements into another crystal's structure, with its cell estimated from like compounds, by learned potentials and a fit to DFT's volumes"}, "values": {"band_gap_eV": 3.76, "gap_type": "indirect", "valence_top_at": "zone-boundary point k = (0.5, 0.5, 0.5)", "conduction_bottom_at": "zone-boundary point k = (0, 1, 0.5)", "least_direct_gap_eV": 3.82, "least_direct_gap_at": "zone-boundary point k = (0, 1, 0.5)", "band_gap_with_spin_orbit_eV": 3.75, "sizes_of_the_largest_moments_within_atomic_spheres_μB": {"Co": 1.71}}, "ground_state": {"method": "r²SCAN+U", "program": "dft", "energy_above_hull_meV_per_atom": 17, "band_gap_eV": 2.27, "band_gap_with_spin_orbit_eV": 2.26, "magnetic_order": "antiferromagnetic"}, "notes_on_the_results": {"notes": ["The gap with spin–orbit coupling is HSE06's, less the 0.01 eV that the coupling takes from the gap in r²SCAN+U on this structure.", "The remaining notes are on the crystal's structure and ground state.", "The crystal's relaxation began in space group C2/c with 8 atoms in the primitive cell, and ended within 0.03 Å of the higher symmetry of space group Cmcm.", "The crystal lies 17 meV per atom above another structure of this formula, one built by analogy with a form of CsCoO₂, in space group Cmce."]}, "run_times": {"this_property": ["HSE06 single point with band energies (8 atoms, 48 k-points, bands at 7 k-points, spin-polarised): 58 s on 16 vCPUs (Intel Xeon)."]}}